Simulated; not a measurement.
{"formula": "HfAl3", "space_group": "Pm-3m", "property": "electron–phonon coupling and superconductivity", "method": {"name": "Harmonic phonons and their coupling to the electrons by linear response in PBEsol, with spin–orbit coupling, and then the isotropic Eliashberg equations, with an assumed μ* of 0.13, the conventional value (arXiv:cond-mat/9604124), which we take at the phonons' root mean square energy", "program": "dft", "known_error": "In our tests on 11 heavy superconductors it gave 0.4 to 3.4 times the measured transition temperatures, and typically 0.8 times."}, "notes": ["The mesh of phonons stands for a supercell 12 Å wide. The electrons' smearing of 0.4 eV, with which the phonons were calculated, can hide a weak charge-density wave. For the sums over the Fermi surface, the phonons and their coupling were interpolated onto a much denser mesh.", "A transition temperature of zero means that none was found down to 0.1 K.", "Our own script gets the gap at 0 K, which is Δ and not 2Δ, from the isotropic transition by Mitrović's fit, the coherence length from that gap, and the penetration depth from λ and the plasma energy, as means over directions for a crystal without defects.", "It's in PBEsol since we don't run r²SCAN's linear response with spin–orbit coupling."], "caution": "Some of these results are doubtful; see the notes after them.", "values": {"electron_phonon_coupling_lambda": 0.36, "lambda_by_the_element_that_moves": {"Hf": 0.16, "Al": 0.21}, "three_lowest_branches_share_of_lambda_percent": 46, "most_strongly_coupled_share_of_the_zone_that_gives_half_of_lambda_percent": 43, "superconducting_temperature_K": 0.16, "superconducting_temperature_at_other_mu_star_K": {"0.10": 0.47, "0.16": 0}, "superconducting_temperature_anisotropic_K": 0.19, "superconducting_temperature_by_mcmillans_formula_K": 0.19, "superconducting_temperature_by_allen_and_dynes_formula_K": 0.19, "superconducting_gap_meV": 0.024, "london_penetration_depth_nm": 32, "coherence_length_nm": 5600, "sommerfeld_coefficient_with_phonon_enhancement_mJ_per_K2_per_mol_of_formula_units": 5.3, "states_of_both_spins_at_fermi_level_per_eV_per_atom": 0.42, "plasma_energy_eV": 7.1, "root_mean_square_fermi_speed_1e6_m_per_s": 0.88, "coupling_weighted_logarithmic_mean_phonon_energy_meV": 21, "coupling_weighted_root_mean_square_phonon_energy_meV": 26, "lambda_times_mean_square_phonon_energy_meV2": 240, "phonon_energy_below_which_half_of_lambda_lies_meV": 24, "highest_phonon_energy_meV": 42}, "structure": {"cell": {"a": 4.062}, "sites": [["Hf", "1a", 0, 0, 0], ["Al", "3c", 0, 0.5, 0.5]], "relaxed_in": "r²SCAN", "starting_structure": "a calculated one from the Open Quantum Materials Database"}, "ground_state": {"method": "r²SCAN", "program": "dft", "energy_above_hull_meV_per_atom": 30, "magnetic_order": "none"}, "notes_on_the_results": {"notes": ["The values aren't for the structure given, but for the one to which it relaxes again in PBEsol without spin–orbit coupling, where its volume is 0.6% smaller.", "The anisotropic transition temperature is from equations that let the gap vary over the Fermi surface, and follow the density of states away from the Fermi level. At a quarter of that temperature, the middle 90% of the states at the Fermi level have gaps of 0.019 to 0.036 meV, a spread of 63% of their mean. With a transition under 1 K, that spread is unsure, and isn't among the values.", "With an eighth of the points on the mesh for the Fermi surface, λ comes out within 1%, and the transition within 0.1 K. The full mesh's density of states is within 3% of the converged one. The phonons' own mesh wasn't refined. The phonons were calculated directly at none of the wavevectors that would double the primitive cell, so an instability there could be missed.", "The remaining notes are on the crystal's structure and ground state.", "The crystal lies 30 meV per atom above another structure of this formula, one from the Materials Project in space group I4/mmm."]}, "run_times": {"this_property": ["PBEsol single point (4 atoms, 128 k-points): 4 s on 4 vCPUs (AMD EPYC).", "PBEsol relaxation, 2 runs (4 atoms, 4 steps): 7 s (9×9×9 k-mesh) and 8 s (3,456 k-points) on 4 vCPUs (AMD EPYC).", "PBEsol+SOC DFPT electron–phonon coupling with its ground state, Boltzmann resistivity and Eliashberg equations (4 atoms, 9×9×9 k-mesh, 3×3×3 q-mesh, 24×24×24 fine k- and q-mesh): 3.6 min on 60 vCPUs (Intel Xeon).", "Together these used 3.6 vCPU-hours."]}}